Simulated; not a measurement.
{"formula": "CdSiO3", "space_group": "P2_1/c", "property": "relaxed structure and ground state", "method": {"name": "PBE", "program": "VASP 6.6.1", "in_general": "The crystal is relaxed with density functional theory in VASP, a plane-wave PAW code, using PBE, a GGA functional, with spin. DFT starts from a learned potential's guess (PET-MAD or PET-OMat) where that lies near the starting structure, and from the starting structure too where the guess goes far. A few collinear magnetic orders are tried wherever a moment survives, and the relaxation keeps the starting symmetry unless such an order lowers it. All this is at 0 K, for perfectly ordered crystals, without zero-point energy, spin–orbit coupling, a Hubbard U or long-range dispersion forces. VASP gives the energies, forces and stresses, and our own optimiser moves the atoms and the cell, with the stress corrected for the finite cutoff."}, "structure": {"cell": {"a": 7.071, "b": 7.359, "c": 15.314, "beta": 95.23}, "sites": [["Cd", "4e", 0.0122, 0.1219, 0.2479], ["Cd", "4e", 0.2471, 0.6252, 0.597], ["Cd", "4e", 0.2542, 0.1193, 0.6026], ["Si", "4e", 0.2371, 0.1651, 0.9099], ["Si", "4e", 0.2389, 0.5909, 0.9107], ["Si", "4e", 0.4515, 0.6205, 0.3035], ["O", "4e", 0.0413, 0.1272, 0.8458], ["O", "4e", 0.0412, 0.6315, 0.8493], ["O", "4e", 0.222, 0.1244, 0.0123], ["O", "4e", 0.2336, 0.6288, 0.0148], ["O", "4e", 0.2975, 0.1217, 0.3992], ["O", "4e", 0.3037, 0.6202, 0.2157], ["O", "4e", 0.3196, 0.1218, 0.2016], ["O", "4e", 0.4136, 0.7003, 0.8676], ["O", "4e", 0.4145, 0.0573, 0.8679]], "relaxed_in": "PBE", "starting_structure": "a measured one from the Crystallography Open Database", "before_relaxation": {"space_group": "P2_1/c", "cell": {"a": 6.946, "b": 7.256, "c": 15.07, "beta": 94.79}, "sites": [["Cd", "4e", 0.0123, 0.1239, 0.2485], ["Cd", "4e", 0.2496, 0.6279, 0.5987], ["Cd", "4e", 0.2537, 0.1199, 0.6015], ["Si", "4e", 0.2385, 0.1612, 0.9101], ["Si", "4e", 0.2394, 0.5902, 0.9106], ["Si", "4e", 0.4539, 0.6233, 0.3014], ["O", "4e", 0.0431, 0.1232, 0.8463], ["O", "4e", 0.0428, 0.6305, 0.8491], ["O", "4e", 0.2259, 0.1201, 0.0132], ["O", "4e", 0.2314, 0.6289, 0.0148], ["O", "4e", 0.2977, 0.1239, 0.4004], ["O", "4e", 0.3046, 0.6241, 0.2141], ["O", "4e", 0.3173, 0.1255, 0.2045], ["O", "4e", 0.4158, 0.6982, 0.8667], ["O", "4e", 0.4167, 0.0551, 0.8659]]}}, "values": {"volume_Å3_per_atom": 13.23, "density_g_per_cm3": 4.73, "formation_energy_eV_per_atom": -2.111, "band_gap_eV": 2.58, "least_direct_gap_eV": 2.62, "magnetic_order": "none"}, "measured": ["Measured at an unlisted temperature: a = 6.946 Å, b = 7.256 Å, c = 15.070 Å and β = 94.79° (Weil, Acta Crystallographica E, 2005; COD 2206022). The relaxed volume is 4.8% larger. In the measured cell, the relaxed fractional coordinates put every atom within 0.06 Å of its measured place."], "notes_on_the_results": {"notes": ["Relaxed CdSiO₃: space group P2_1/c, 60 atoms in the primitive cell, 13.23 Å³ per atom, 4.73 g/cm³", "Neighbours: Cd1 has 7 O (6 at 2.34 to 2.42 and 1 at 2.93 Å). Cd2 and Cd3 have 6 O at 2.20 to 2.62 Å [CdO₆ octahedron, uneven bonds, angles 64 to 110°]. Si1, Si2 and Si3 have 4 O at 1.61 to 1.68 Å [SiO₄ tetrahedron, angles 102 to 122°]. O1, O2, O6 and O7 have 1 Si at 1.63 to 1.65 Å and 3 Cd at 2.28 to 2.62 Å. O3 and O4 have 1 Si at 1.61 to 1.62 Å and 2 Cd at 2.20 to 2.34 Å. O5 has 2 Si at 1.63 and 1.64 Å (147° apart) and 1 Cd at 2.93 Å. O8 and O9 have 2 Si at 1.66 to 1.68 Å (140 to 141° apart) and 1 Cd at 2.43 to 2.46 Å. The shortest Cd–Si distance is 3.08 Å, Si–Si 3.13 Å and Cd–Cd 3.48 Å.", "Formation energy: −2.111 eV per atom, from hcp Cd (space group P6_3/mmc), Si (space group Fd-3m) and O₂ molecules.", "Magnetism: no moments survive from a start with parallel spins.", "Band gap (PBE): 2.58 eV, indirect, from a point near k = (0.48, 0, 0.34) to Γ. The least direct gap is 2.62 eV, at Γ. Here k is in the reciprocal axes of the conventional cell."]}, "run_times": {"this_calculation": ["The learned potential PET-MAD, first guess at the structure, which DFT may not use (60 atoms): 13 s on 4 vCPUs (Intel Xeon).", "VASP, PBE single point, 2 runs (60 atoms): 8.4 min (8 k-points, spin-polarised, light settings) and 11 min (24 k-points) on 32 vCPUs (AMD EPYC).", "The learned potential PET-OMat, finite-difference Hessian to precondition DFT's relaxation (60 atoms): 17 s on 4 vCPUs (Intel Xeon).", "VASP, PBE relaxation (60 atoms, 8 k-points, 4 steps): 17 min on 32 vCPUs (AMD EPYC).", "VASP, PBE single point with band energies (60 atoms, 18 k-points, bands at 86 k-points): 40 min on 32 vCPUs (Intel Xeon).", "Together these used 41 vCPU-hours."]}}